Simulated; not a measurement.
{"series": "A free film of a compound in the phase rutile (P4₂/mnm) with (101) faces, 6 layers of cations thick, in a 2×1 cell, at its crystal's own lattice, with 1 × (H2O taken up) on each face of the cell", "what_changes": "the compound", "about": "These values are gathered from the members' own records, and the series may have further members that aren't given here. A pair of members is compared in the methods that have both. The methods disagree on it if two put it in opposite orders, each by more than any stated margin, and it's otherwise too close to tell if one is within that margin. Signs are counted likewise. A percentage is null where the mean size is within the margin. Agreement between methods doesn't show that they're right.", "quantities": [{"quantity": "the mean surface energy of its two faces, against free H2O at 0 K, in J/m²", "methods_and_checks": ["Single points, in VASP unless another code is named, on r²SCAN+rVV10 structures that the learned potential PET-MAD searched, at 0 K with static nuclei. One-shot HSE06 is HSE06's energy and levels on r²SCAN+rVV10's orbitals, without self-consistency. r²SCAN+rVV10's adsorption energies of water, with no vibrations, against 10 heats measured on oxides' powders: 39% off on average (our mark is 25%), and 10 are too large in size; the changes between them are 59% off (mark 50%), and 26 of 33 go the right way. This missed our marks. r²SCAN+rVV10's adsorption energies of water and ammonia, with no vibrations, against 6 from thermal desorption off single faces of TiO2 and MgO: 24% off on average (our mark is 25%), and 5 are too large in size; the changes between them are 40% off (mark 50%), and 6 of 6 go the right way. This met our marks. r²SCAN+rVV10's surface energies with water, against 7 measured on powders: 62% off on average (our mark is 25%), and 0 are too large in size; the changes between them are 92% off (mark 50%), and 13 of 17 go the right way. This missed our marks. A search with twice the effort, from another seed, found a lower form, by over 0.02 J/m², in 3 of 34 films with an ending or moved ions that keep their phase. The largest gain was 0.09 J/m², or 8% of their mean surface energy. The records give the forms so found, but a film with no such start may have missed as much."], "members": [{"member": "TiO2", "r²SCAN+rVV10": 0.957, "r²SCAN": 0.775, "PBEsol": 0.677, "LDA": 0.792, "one-shot HSE06": 0.688}, {"member": "GeO2", "r²SCAN+rVV10": 1.446, "r²SCAN": 1.235, "PBEsol": 1.089, "LDA": 1.251, "one-shot HSE06": 1.16}], "agreement": {"margin": 0.02, "all methods": {"on_each_member's_sign": {"agree": 2, "disagree": 0}, "on_each_pair's_order": {"agree": 1, "disagree": 0}}, "r²SCAN against r²SCAN+rVV10": {"on_each_member's_sign": {"agree": 2, "disagree": 0}, "on_each_pair's_order": {"agree": 1, "disagree": 0}, "mean_difference": -0.196, "mean_absolute_difference_as_percent_of_the_mean_size": 16.4, "mean_absolute_difference_in_changes_between_members_as_percent_of_their_mean_size": 5.9}, "PBEsol against r²SCAN+rVV10": {"on_each_member's_sign": {"agree": 2, "disagree": 0}, "on_each_pair's_order": {"agree": 1, "disagree": 0}, "mean_difference": -0.318, "mean_absolute_difference_as_percent_of_the_mean_size": 26.5, "mean_absolute_difference_in_changes_between_members_as_percent_of_their_mean_size": 15.7}, "LDA against r²SCAN+rVV10": {"on_each_member's_sign": {"agree": 2, "disagree": 0}, "on_each_pair's_order": {"agree": 1, "disagree": 0}, "mean_difference": -0.18, "mean_absolute_difference_as_percent_of_the_mean_size": 15.0, "mean_absolute_difference_in_changes_between_members_as_percent_of_their_mean_size": 6.1}, "one-shot HSE06 against r²SCAN+rVV10": {"on_each_member's_sign": {"agree": 2, "disagree": 0}, "on_each_pair's_order": {"agree": 1, "disagree": 0}, "mean_difference": -0.278, "mean_absolute_difference_as_percent_of_the_mean_size": 23.1, "mean_absolute_difference_in_changes_between_members_as_percent_of_their_mean_size": 3.5}}}, {"quantity": "the film's energy over the compound's usual crystal, against free H2O at 0 K, in meV per cation", "methods_and_checks": ["Single points, in VASP unless another code is named, on r²SCAN+rVV10 structures that the learned potential PET-MAD searched, at 0 K with static nuclei. One-shot HSE06 is HSE06's energy and levels on r²SCAN+rVV10's orbitals, without self-consistency. r²SCAN+rVV10's adsorption energies of water, with no vibrations, against 10 heats measured on oxides' powders: 39% off on average (our mark is 25%), and 10 are too large in size; the changes between them are 59% off (mark 50%), and 26 of 33 go the right way. This missed our marks. r²SCAN+rVV10's adsorption energies of water and ammonia, with no vibrations, against 6 from thermal desorption off single faces of TiO2 and MgO: 24% off on average (our mark is 25%), and 5 are too large in size; the changes between them are 40% off (mark 50%), and 6 of 6 go the right way. This met our marks. r²SCAN+rVV10's surface energies with water, against 7 measured on powders: 62% off on average (our mark is 25%), and 0 are too large in size; the changes between them are 92% off (mark 50%), and 13 of 17 go the right way. This missed our marks. A search with twice the effort, from another seed, found a lower form, by over 0.02 J/m², in 3 of 34 films with an ending or moved ions that keep their phase. The largest gain was 0.09 J/m², or 8% of their mean surface energy. The records give the forms so found, but a film with no such start may have missed as much."], "members": [{"member": "TiO2", "r²SCAN+rVV10": 248.8, "r²SCAN": 201.4, "PBEsol": 175.9, "LDA": 205.9, "one-shot HSE06": 178.7}, {"member": "GeO2", "r²SCAN+rVV10": 348.3, "r²SCAN": 297.5, "PBEsol": 262.3, "LDA": 301.4, "one-shot HSE06": 279.5}], "agreement": {"margin": 3.0, "all methods": {"on_each_member's_sign": {"agree": 2, "disagree": 0}, "on_each_pair's_order": {"agree": 1, "disagree": 0}}, "r²SCAN against r²SCAN+rVV10": {"on_each_member's_sign": {"agree": 2, "disagree": 0}, "on_each_pair's_order": {"agree": 1, "disagree": 0}, "mean_difference": -49.1, "mean_absolute_difference_as_percent_of_the_mean_size": 16.4, "mean_absolute_difference_in_changes_between_members_as_percent_of_their_mean_size": 3.4}, "PBEsol against r²SCAN+rVV10": {"on_each_member's_sign": {"agree": 2, "disagree": 0}, "on_each_pair's_order": {"agree": 1, "disagree": 0}, "mean_difference": -79.5, "mean_absolute_difference_as_percent_of_the_mean_size": 26.6, "mean_absolute_difference_in_changes_between_members_as_percent_of_their_mean_size": 13.2}, "LDA against r²SCAN+rVV10": {"on_each_member's_sign": {"agree": 2, "disagree": 0}, "on_each_pair's_order": {"agree": 1, "disagree": 0}, "mean_difference": -44.9, "mean_absolute_difference_as_percent_of_the_mean_size": 15.0, "mean_absolute_difference_in_changes_between_members_as_percent_of_their_mean_size": 4.0}, "one-shot HSE06 against r²SCAN+rVV10": {"on_each_member's_sign": {"agree": 2, "disagree": 0}, "on_each_pair's_order": {"agree": 1, "disagree": 0}, "mean_difference": -69.5, "mean_absolute_difference_as_percent_of_the_mean_size": 23.3, "mean_absolute_difference_in_changes_between_members_as_percent_of_their_mean_size": 1.3}}}, {"quantity": "the film's gap, in eV", "methods_and_checks": ["Single points, in VASP unless another code is named, on r²SCAN+rVV10 structures that the learned potential PET-MAD searched, at 0 K with static nuclei. One-shot HSE06 is HSE06's energy and levels on r²SCAN+rVV10's orbitals, without self-consistency. The crystals' ionisation energies in HSE06, one-shot or self-consistent, against 9 from photoemission on oxides and GaN: 7% off on average (our mark is 10%), and 3 are too large in size; the changes between them are 71% off (mark 50%), and 24 of 27 go the right way. This missed our marks. A search with twice the effort, from another seed, found a lower form, by over 0.02 J/m², in 3 of 34 films with an ending or moved ions that keep their phase. The largest gain was 0.09 J/m², or 8% of their mean surface energy. The records give the forms so found, but a film with no such start may have missed as much. With hydrogen on the faces, the levels depend on which of several nearly tied arrangements is lowest. In 33 of our first 94 watered films with several forms, those within 0.1 eV of each other differed by over 0.5 eV in the vacuum's step, and by up to 1.9 eV, or 30% of an ionisation energy. One-shot gaps are wider than self-consistent ones by 10% in TiO2, 32% in CeO2, and within 5% of them in our other compounds that had both."], "members": [{"member": "TiO2", "r²SCAN+rVV10": 2.45, "one-shot HSE06": 4.04}, {"member": "GeO2", "r²SCAN+rVV10": 2.14, "one-shot HSE06": 3.35}], "agreement": {"margin": 0.05, "one-shot HSE06 against r²SCAN+rVV10": {"on_each_member's_sign": {"agree": 2, "disagree": 0}, "on_each_pair's_order": {"agree": 1, "disagree": 0}, "mean_difference": 1.4, "mean_absolute_difference_as_percent_of_the_mean_size": 61.0, "mean_absolute_difference_in_changes_between_members_as_percent_of_their_mean_size": 122.6}}}, {"quantity": "the crystal's ionisation energy through the film's faces, as their mean, in eV", "methods_and_checks": ["Single points, in VASP unless another code is named, on r²SCAN+rVV10 structures that the learned potential PET-MAD searched, at 0 K with static nuclei. One-shot HSE06 is HSE06's energy and levels on r²SCAN+rVV10's orbitals, without self-consistency. The crystals' ionisation energies in HSE06, one-shot or self-consistent, against 9 from photoemission on oxides and GaN: 7% off on average (our mark is 10%), and 3 are too large in size; the changes between them are 71% off (mark 50%), and 24 of 27 go the right way. This missed our marks. A search with twice the effort, from another seed, found a lower form, by over 0.02 J/m², in 3 of 34 films with an ending or moved ions that keep their phase. The largest gain was 0.09 J/m², or 8% of their mean surface energy. The records give the forms so found, but a film with no such start may have missed as much. With hydrogen on the faces, the levels depend on which of several nearly tied arrangements is lowest. In 33 of our first 94 watered films with several forms, those within 0.1 eV of each other differed by over 0.5 eV in the vacuum's step, and by up to 1.9 eV, or 30% of an ionisation energy. One-shot gaps are wider than self-consistent ones by 10% in TiO2, 32% in CeO2, and within 5% of them in our other compounds that had both."], "members": [{"member": "TiO2", "r²SCAN+rVV10": 6.43, "one-shot HSE06": 7.11}, {"member": "GeO2", "r²SCAN+rVV10": 7.86, "one-shot HSE06": 8.75}], "agreement": {"margin": 0.05, "one-shot HSE06 against r²SCAN+rVV10": {"on_each_member's_sign": {"agree": 2, "disagree": 0}, "on_each_pair's_order": {"agree": 1, "disagree": 0}, "mean_difference": 0.785, "mean_absolute_difference_as_percent_of_the_mean_size": 11.0, "mean_absolute_difference_in_changes_between_members_as_percent_of_their_mean_size": 14.7}}}, {"quantity": "the energy of the change from the bare film, against free H2O at 0 K, in eV for each (H2O taken up)", "methods_and_checks": ["Single points, in VASP unless another code is named, on r²SCAN+rVV10 structures that the learned potential PET-MAD searched, at 0 K with static nuclei. One-shot HSE06 is HSE06's energy and levels on r²SCAN+rVV10's orbitals, without self-consistency. r²SCAN+rVV10's adsorption energies of water, with no vibrations, against 10 heats measured on oxides' powders: 39% off on average (our mark is 25%), and 10 are too large in size; the changes between them are 59% off (mark 50%), and 26 of 33 go the right way. This missed our marks. r²SCAN+rVV10's adsorption energies of water and ammonia, with no vibrations, against 6 from thermal desorption off single faces of TiO2 and MgO: 24% off on average (our mark is 25%), and 5 are too large in size; the changes between them are 40% off (mark 50%), and 6 of 6 go the right way. This met our marks. r²SCAN+rVV10's surface energies with water, against 7 measured on powders: 62% off on average (our mark is 25%), and 0 are too large in size; the changes between them are 92% off (mark 50%), and 13 of 17 go the right way. This missed our marks. A search with twice the effort, from another seed, found a lower form, by over 0.02 J/m², in 3 of 34 films with an ending or moved ions that keep their phase. The largest gain was 0.09 J/m², or 8% of their mean surface energy. The records give the forms so found, but a film with no such start may have missed as much."], "members": [{"member": "TiO2", "r²SCAN+rVV10": -1.576, "r²SCAN": -1.448, "PBEsol": -1.409, "LDA": -1.784, "one-shot HSE06": -1.299}, {"member": "GeO2", "r²SCAN+rVV10": -1.789, "r²SCAN": -1.609, "PBEsol": -1.5, "LDA": -2.004, "one-shot HSE06": -1.279}], "agreement": {"margin": 0.03, "all methods": {"on_each_member's_sign": {"agree": 2, "disagree": 0}, "on_each_pair's_order": {"agree": 0, "disagree": 0, "too_close_to_tell": 1}}, "r²SCAN against r²SCAN+rVV10": {"on_each_member's_sign": {"agree": 2, "disagree": 0}, "on_each_pair's_order": {"agree": 1, "disagree": 0}, "mean_difference": 0.154, "mean_absolute_difference_as_percent_of_the_mean_size": 9.2, "mean_absolute_difference_in_changes_between_members_as_percent_of_their_mean_size": 24.4}, "PBEsol against r²SCAN+rVV10": {"on_each_member's_sign": {"agree": 2, "disagree": 0}, "on_each_pair's_order": {"agree": 1, "disagree": 0}, "mean_difference": 0.228, "mean_absolute_difference_as_percent_of_the_mean_size": 13.6, "mean_absolute_difference_in_changes_between_members_as_percent_of_their_mean_size": 57.3}, "LDA against r²SCAN+rVV10": {"on_each_member's_sign": {"agree": 2, "disagree": 0}, "on_each_pair's_order": {"agree": 1, "disagree": 0}, "mean_difference": -0.212, "mean_absolute_difference_as_percent_of_the_mean_size": 12.6, "mean_absolute_difference_in_changes_between_members_as_percent_of_their_mean_size": 3.3}, "one-shot HSE06 against r²SCAN+rVV10": {"on_each_member's_sign": {"agree": 2, "disagree": 0}, "on_each_pair's_order": {"agree": 0, "disagree": 0, "too_close_to_tell": 1}, "mean_difference": 0.394, "mean_absolute_difference_as_percent_of_the_mean_size": 23.4, "mean_absolute_difference_in_changes_between_members_as_percent_of_their_mean_size": 109.4}}}, {"quantity": "the mean surface stress, in N/m", "methods_and_checks": ["Single points, in VASP unless another code is named, on r²SCAN+rVV10 structures that the learned potential PET-MAD searched, at 0 K with static nuclei. One-shot HSE06 is HSE06's energy and levels on r²SCAN+rVV10's orbitals, without self-consistency. It hasn't been checked against measurements. A search with twice the effort, from another seed, found a lower form, by over 0.02 J/m², in 3 of 34 films with an ending or moved ions that keep their phase. The largest gain was 0.09 J/m², or 8% of their mean surface energy. The records give the forms so found, but a film with no such start may have missed as much."], "members": [{"member": "TiO2", "r²SCAN+rVV10": 0.22}, {"member": "GeO2", "r²SCAN+rVV10": 1.76}]}]}